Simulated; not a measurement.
{"material": "amorphous Ge₂₅As₇Te₆₈", "family": "selector and phase-change alloys", "design": {"base": "Te", "second": "As", "second_percent": 7, "third": "Ge", "third_percent": 25, "fourth": null, "fourth_percent": 0}, "nominal_atomic_percent": {"As": 7.0, "Ge": 25.0, "Te": 68.0}, "method": "A learned potential (a NEP) cooled 6 melts of about 100 atoms (starting temperature 1200 K) at 0.7 K/ps, under 0.3 GPa, and another, PET-MAD, annealed them. r²SCAN+rVV10 then relaxed each glass's atoms and volume at 0 K. The melts were cooled under a load, which was chosen to bring six trial glasses near their measured densities. So fast a quench leaves more disorder than a real glass has, and the composition may really crystallise or unmix. VASP then calculated the cells in r²SCAN+rVV10 at one k-point, without spin. A cell counts as relaxed if no force is over 0.15 eV/Å. A learned potential proposes how the ions follow a strain or a field, and directions in which it slides are pinned. That can leave one cell's modulus a fifth too high. The moduli are Voigt's averages, an upper bound. Neighbours are counted within 0.4 Å of the sum of their covalent radii but not across four-membered rings, and their means are over the atoms. The mean bond length averages each kind of bond's median. The formation energy is from the elements' crystals and molecules, whose runs had their own cutoff and k-meshes, with no correction. The electrons' responses are plain r²SCAN's. The spectrum is of independent electrons on a finer mesh, with the empty bands raised by HSE06's shift. Tauc's line is fitted where α is 100,000 to 400,000 per cm. The index is at 1550 nm, from that spectrum alone. The index leaves out the defects' absorption, below the Tauc gap or under 0.25 eV in r²SCAN. A nearly gapless cell's index can be a fifth from the others'.", "check_against_measurements": {"summary": "Against measurements on chalcogenide films and glasses, this method's mean error, and its root-mean-square error in a change, were: density 3% low and 4% (32 cases, and 1 with no value); Young's modulus 14% low and 20% (32 cases); index 7% high and 11% (18 cases); dielectric constant κ 4% high and 24% (8 cases, and 2 with no value); Tauc gap 22% low and 29% (27 cases). Over amorphous materials of all sorts, they were 1% high and 2% for 50 bond lengths, and 1% high and 13% for 53 coordination numbers. Between like materials the Tauc gap did no better than predicting no change. There were too few cases to judge dielectric constant κ. No formation energy or thermal conductivity was compared.", "properties": {"density": {"bar": "met", "least_change_taken_as_resolved": "10%"}, "Young's modulus": {"bar": "missed, with an error in a change of 20%, against a bar of 13% and 44% for predicting no change", "least_change_taken_as_resolved": "22%"}, "refractive index": {"bar": "missed, with an error in a change of 11%, against a bar of 3.5% and 22% for predicting no change", "least_change_taken_as_resolved": "13%"}, "mean bond length": {"bar": "missed, with an error in a change of 2.7% among films, against a bar of 2% and 22% for predicting no change", "least_change_taken_as_resolved": "4%"}, "mean coordination number": {"bar": "missed, with an error in a change of 13% (15% among films), against a bar of 10% and 69% for predicting no change", "least_change_taken_as_resolved": "17%"}}, "failed": {"Tauc gap, between like materials": "an error in a change of 29%, against a bar of 9% and 24% for predicting no change"}}, "density_g_per_cm3": {"mean": 5.346, "standard_error": 0.04, "cells": 6}, "youngs_modulus_gpa": null, "refractive_index": null, "static_dielectric_constant": {"mean": 22.468, "standard_error": 0.419, "cells": 2}, "tauc_gap_ev": {"mean": 0.648, "standard_error": 0.054, "cells": 4}, "mean_coordination": {"mean": 2.63, "standard_error": 0.023, "cells": 6}, "mean_bond_length_angstrom": {"mean": 2.666, "standard_error": 0.008, "cells": 6}, "formation_energy_ev_per_atom": {"mean": 0.071, "standard_error": 0.002, "cells": 6}, "reuss_lower_bound_on_youngs_modulus_gpa": null, "neighbours": {"As": {"As": {"number": 0.238, "median_distance_angstrom": 2.502}, "Ge": {"number": 0.524, "median_distance_angstrom": 2.508}, "Te": {"number": 2.286, "median_distance_angstrom": 2.654}}, "Ge": {"As": {"number": 0.147, "median_distance_angstrom": 2.508}, "Ge": {"number": 0.133, "median_distance_angstrom": 2.498}, "Te": {"number": 3.467, "median_distance_angstrom": 2.641}}, "Te": {"As": {"number": 0.235, "median_distance_angstrom": 2.654}, "Ge": {"number": 1.275, "median_distance_angstrom": 2.641}, "Te": {"number": 0.667, "median_distance_angstrom": 2.815}}}, "spectrum": {"note": "Near and below the gap it includes the defect states that so fast a quench leaves. There one cell's transition can dominate, and so coarse a mesh can exaggerate it. Points that those lowest transitions dominate are left out.", "photon_energy_ev": [0.1, 1.1, 1.6, 2.1, 2.6, 3.1, 3.6], "epsilon_2": [0.0, 5.865, 11.795, 14.259, 13.76, 12.596, 11.589]}, "each_cells_hse06_gap_between_levels_at_gamma_ev": [0.517, 0.851, 0.617, 0.998], "hse06_shift_of_the_spectrum_ev": 0.336, "each_cells_refractive_index": [null, 4.245, 4.196, 4.014], "notes_on_the_results": {"why_null": "Values of refractive_index and each_cells_refractive_index that aren't known to be sound are left out. Values of youngs_modulus_gpa and reuss_lower_bound_on_youngs_modulus_gpa that aren't known to be sound are left out.", "remarks": ["Cell 1 gave no response to a field. Its gap in r²SCAN is under 0.25 eV on the spectrum's finer mesh, which is too narrow for a finite field, and its response is left out.", "Cell 3 gave no response to a field. Its gap in r²SCAN is under 0.25 eV on the spectrum's finer mesh, which is too narrow for a finite field, and its response is left out.", "HSE06's highest filled and lowest empty levels at Γ may be a defect's.", "HSE06's shift is how much further apart it puts the six levels on each side of the gap, on average, than r²SCAN does.", "Tauc's line is fitted to the cells' mean r²SCAN spectrum of independent electrons, raised by HSE06's shift, where α is 100,000 to 400,000 cm⁻¹.", "The cells that have a spectrum have a mean density of 5.290 g/cm³."]}, "run_times": ["melt and quench on a learned NEP in LAMMPS, and an anneal on PET-MAD-S 1.6, 6 runs (98 to 102 atoms): 594 to 628 s each on 4 vCPUs (Intel Xeon).", "r²SCAN+rVV10 relaxation in VASP, 6 runs (98 to 102 atoms): 502 to 1,237 s each on 16 vCPUs (AMD EPYC).", "r²SCAN response to a field in VASP, 4 runs (98 to 102 atoms): 1,843 to 3,996 s each on 16 vCPUs (AMD EPYC).", "r²SCAN+rVV10 force constants in VASP, 4 runs (98 to 102 atoms): 460 to 836 s each on 16 vCPUs (AMD EPYC, Intel Xeon).", "r²SCAN+rVV10 elastic constants in VASP, 6 runs (98 to 102 atoms): 664 to 1,379 s each on 16 vCPUs (AMD EPYC, Intel Xeon).", "HSE06 levels in VASP, 4 runs (98 to 102 atoms): 132 to 200 s each on 16 vCPUs (AMD EPYC).", "r²SCAN optical spectrum in VASP, 4 runs (98 to 102 atoms): 407 to 744 s each on 16 vCPUs (AMD EPYC, Intel Xeon)."]}